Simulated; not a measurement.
{"material": "amorphous As₁₁Te₈₉", "nominal_atomic_percent": {"As": 11.0, "Te": 89.0}, "how_its_cells_were_made": "A learned potential (a NEP) cooled 6 melts of about 100 atoms (starting temperature 1200 K) at 0.7 to 2.1 K/ps, under 0.3 GPa, and another, PET-MAD, annealed them. VASP, in r²SCAN+rVV10 without spin, then relaxed each glass's atoms and volume at 0 K. The melts were cooled under a load, which was chosen to bring six trial glasses near their measured densities. So fast a quench leaves more disorder than a real glass has, and the composition may really crystallise or unmix.", "cell": "Number 6 of 6. One cell's values scatter about the glass's.", "atoms_in_the_cell": {"As": 10, "Te": 87}, "structure": {"method": "A learned potential's quench, last relaxed in r²SCAN+rVV10 by our DFT code.", "cubic_cell_side_angstrom": 15.094, "positions_angstrom": {"As": [[11.75, 11.39, 7.24], [7.29, 2.97, 2.62], [4.94, 3.25, 11.39], [8.74, 1.31, 3.85], [14.06, 0.14, 14.05], [6.47, 12.87, 4.69], [12.04, 11.78, 9.72], [14.31, 8.1, 5.82], [0.31, 5.04, 2.01], [1.28, 8.85, 2.18]], "Te": [[0.34, 2.76, 5.27], [3.45, 5.01, 7.76], [9.43, 14.91, 8.68], [9.38, 6.25, 6.79], [1.49, 9.31, 6.28], [12.43, 0.75, 5.6], [0.55, 9.75, 13.49], [9.58, 6.88, 9.64], [10.68, 2.99, 4.53], [4.21, 9.06, 8.12], [11.38, 3.04, 10.81], [7.11, 7.35, 10.86], [10.14, 9.97, 14.27], [9.14, 4.51, 11.59], [8.54, 15.02, 11.73], [14.58, 6.93, 0.32], [6.37, 9.75, 9.85], [2.12, 9.53, 11.28], [7.79, 12.11, 6.88], [8.75, 9.41, 6.65], [3.41, 9.26, 0.6], [11.85, 14.39, 10.03], [8.7, 12.27, 12.23], [2.53, 12.7, 13.84], [2.87, 0.35, 13.79], [14.72, 14.01, 11.8], [14.79, 13.33, 0.66], [11.64, 6.3, 2.07], [2.24, 3.7, 14.37], [0.82, 1.0, 2.8], [6.84, 3.2, 9.6], [13.48, 5.01, 3.8], [11.47, 1.8, 1.41], [9.66, 12.11, 2.99], [10.19, 4.1, 0.35], [5.71, 0.2, 12.34], [5.17, 14.48, 9.69], [5.67, 6.42, 2.61], [10.8, 9.9, 4.41], [3.55, 6.5, 0.81], [4.59, 13.02, 6.54], [15.07, 4.07, 7.96], [3.36, 12.79, 2.43], [12.0, 5.33, 7.4], [3.03, 14.53, 4.81], [10.18, 14.06, 6.03], [5.66, 0.96, 1.98], [12.59, 8.85, 7.71], [13.4, 14.59, 3.18], [2.27, 7.5, 4.28], [7.05, 8.5, 4.6], [6.29, 3.72, 4.95], [10.24, 7.28, 13.81], [13.52, 5.26, 13.29], [5.19, 10.81, 3.5], [12.57, 11.53, 0.32], [6.0, 4.49, 13.55], [14.34, 1.68, 9.09], [2.15, 13.23, 9.08], [7.73, 6.88, 0.6], [14.82, 3.06, 0.28], [13.97, 12.57, 6.55], [6.82, 12.7, 14.95], [3.74, 5.63, 10.56], [6.32, 8.82, 14.23], [1.08, 1.31, 11.42], [7.9, 10.4, 1.16], [4.35, 11.43, 12.15], [9.52, 11.04, 9.86], [1.15, 5.13, 11.74], [9.45, 5.68, 3.76], [0.75, 11.2, 3.15], [7.19, 1.23, 5.98], [13.23, 11.17, 12.74], [8.26, 14.5, 1.38], [1.31, 0.05, 7.3], [8.14, 2.68, 13.77], [0.14, 11.22, 8.64], [3.32, 2.76, 2.22], [5.35, 7.06, 6.64], [12.87, 7.37, 11.6], [10.76, 2.86, 8.13], [13.55, 9.35, 3.52], [3.24, 3.36, 5.09], [4.59, 1.88, 8.47], [11.46, 0.16, 14.22], [0.13, 7.28, 10.05]]}}, "density": {"method": "The volume that VASP's r²SCAN+rVV10 gave after the learned potential's quench.", "known_error": "It was about 4% under the measured density in 32 chalcogenide glasses and films.", "g_per_cm3": 5.72}, "thermal_conductivity": {"method": "Calculated by the harmonic theory of Allen and Feldman, in r²SCAN+rVV10 without spin, by our plane-wave PAW DFT code. That relaxed the cell's atoms again at its volume, to 0.003 eV/Å, and found its force constants by perturbation theory, at 300 eV and Γ. They were interpolated to 4×4×4 wavevectors. The long-ranged forces of the Born charges are left out in this cell, where the filled and empty levels at that k-point, which may be a defect's, lie within 0.5 eV, and the levels there are smeared by 0.05 eV. A mode's diffusivity sums its couplings to the others by the heat flux, and we gave that sum's delta function a Gaussian's standard deviation of 0.26 meV, which is four spacings of the lower half of the modes. The modes have Bose–Einstein statistics, and the structure is frozen at every temperature. Anharmonicity, the long free paths of sound waves, any electrons' heat and a film's interfaces are left out.", "known_error": "It usually reads low, and it failed its check on changes. For about 35 chalcogenide glasses and films at room temperature, it gave a median of about 0.75 of the measured value, and 0.6 to 1.15 for eight in ten. Most bulk selenides read about 0.7, as did Ge₂Sb₂Te₅, the best-measured film, while one laboratory's films and two Te-rich glasses mostly read high. It followed the changes among bulk Ge–Ga–Se glasses, but among like tellurides it did worse than assuming none. Other temperatures are unchecked, and many such glasses soften or crystallise below 600 K.", "cautions": ["Some of these results are doubtful; see the notes after them."], "at_300_k_w_per_m_k": 0.148, "along_x_y_and_z_at_300_k_w_per_m_k": [0.157, 0.131, 0.155], "by_temperature_w_per_m_k": {"100 K": 0.14, "150 K": 0.145, "200 K": 0.147, "250 K": 0.147, "300 K": 0.148, "400 K": 0.148, "500 K": 0.148, "600 K": 0.149}, "notes_on_the_results": {"cautions": ["In this cell, some interpolated modes away from Γ are imaginary, and are left out."]}}, "notes_on_the_results": {"remarks": ["1 of the 6 melts showed Bragg peaks at first, and ended amorphous only when cooled again, faster."]}, "run_times": ["r²SCAN+rVV10 relaxation, perturbation theory and Allen–Feldman sums in our DFT code (97 atoms): 3,079 s on 16 vCPUs (AMD EPYC)."]}